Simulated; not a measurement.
{"what": "Modifying a surface, as before an etch: added HF, on bare tetragonal SrTiO₃(001), TiO₂-ended", "coverage": "3 HF molecules in the cell, which is 2.5 per nm², or 3/4 for each (1×1) cell of the unreconstructed face (a tetragonal cell, with twice the cubic one's area)", "series": "The coverage changes, through 1, 3, 6, 9, 12 and 18 in the cell.", "method": "Plane-wave PAW DFT in our DFT code, with a smooth cutoff centred on 570 eV, a Γ-centred 2×2 mesh, a dipole correction, and Gaussian smearing of 0.02 eV, extrapolated to zero. Slabs and gases were relaxed in r²SCAN+rVV10. RPBE, rev-vdW-DF2 and HSE06 are single points on the r²SCAN+rVV10 structures and lattice, and of those only rev-vdW-DF2 has dispersion. The cell keeps the untreated lattice, so a modified layer can be strained. Energies have no zero-point, thermal or spin–orbit terms, and none is a barrier. Each slab's energy had a search for lower electronic states, spin-polarised ones included (a lighter one in HSE06). Each gas is the lowest of a few shapes, in each functional's own lowest spin, which needn't be the measured ground state.", "starting_surface": "Sr₁₆Ti₂₄O₆₄, over 121.1 Å². The slab was cut from the bulk crystal, with 5 planes, of which the lowest 2 are held. Its back is bare and relaxed. This slab is the plain cut of the crystal's low-temperature form, and leaves out any reconstruction of the real face.", "search": "Basin hopping with short anneals, on the learned potentials PET-MAD-XS and PET-MAD-S (1.6), which have no spin, tried 5,126 structures, with the added atoms on the surface, in its bonds and beneath it. From the lowest, 400 more were tried on another learned potential. The lowest structures at a lower coverage (repeated at other sites) and with other added elements were also tried here, first on a learned potential. The surface's own atoms could move, but none was added or lost. A structure didn't count if a molecule had come off (but for a hydride that hydrogen bonds hold), if two like added atoms had bonded, if one lay among the held atoms, or if it stood over 6 Å above the starting top. DFT calculated 21 of them and relaxed 18, with PET-MAD-S choosing the optimiser's steps. The lowest in this cell needn't be the real surface's form, nor one that it can reach.", "known_errors": "This surface's values haven't been checked against measurements. On elemental metals, r²SCAN+rVV10 overbound 14 measured adatoms by a mean 12% of their bonds (0.41 eV), and RPBE erred by 5%. Against nine measured enthalpies of reactions among main-group gases, the bare electronic energies were off by a mean 2% (0.16 eV) in r²SCAN+rVV10, 8% in RPBE, 5% in rev-vdW-DF2 and 2% in HSE06. Against four of tungsten's fluorides, which also lack spin–orbit coupling, r²SCAN+rVV10 overbound by a mean 7% (0.9 eV). Removal energies haven't been checked against measurements, and aren't etch rates. They can jump by several eV between coverages, with how well the hole heals. Of about 1,600 whose remaining atoms another calculation also reached, a fifth were over 10% lower with the rest in its lowest known form. RPBE's removal energies can be far below the others'. In one test each on Si, TiN and HfO₂, relaxing the slabs in RPBE at its own volume raised them by 1, 5 and 19% (up to 0.65 eV), which closed under a fifth of that difference. A second search, twice as hard and from another seed, ended over 0.05 eV a cell above or below the first in 3 of 78 plain overlayers, and in 33 of 76 rebuilt layers. Those 33 differed by a median 3% of the mean reaction energy (0.04 eV), and four by over 10%. On the same structures and one k-point, VASP differed from our DFT code by a mean 0.7% in both 173 reaction energies (0.01 eV) and 100 removal energies (0.03 eV). Lower structures can still have been missed. A rebuilt layer's shift of levels depends on the structure that its search ended in, which all the methods share. In 76 such layers a second search moved it by a mean 22% (0.24 eV) in r²SCAN+rVV10, and by up to 2 eV, with a change of sign. It moved 78 plain overlayers' shifts by a mean 4%, and seven of those by 0.05 to 0.5 eV.", "lowest_structure_in_r²SCAN+rVV10": "Back bonds broken in the cell: 6. Added atoms that lie beneath a neighbour, other than H on N, O or a halogen: 0. Still whole: 0 of the 3 HF.", "reaction_energies_eV (negative is downhill)": [{"reaction": "HF(g) → HF(surface, split or whole)", "mean_from_the_starting_surface": {"r²SCAN+rVV10": -2.03, "RPBE": -1.52, "rev-vdW-DF2": -1.81, "HSE06": -1.83}, "methods_on_its_sign": "they agree", "mean_from_1_to_3_in_the_cell": {"r²SCAN+rVV10": -1.99, "RPBE": -1.47, "rev-vdW-DF2": -1.76, "HSE06": -1.78}}], "taking_off_an_atom": {"about": "The energy to take one atom of the surface into the gas, alone or with ligands from within 5 Å. PET-MAD-S ranked up to 12 unlike atoms that have enough within that reach, mostly with only their own and the nearest others, and DFT relaxed what the easiest of those left behind. That had no further search, so each value is an upper bound on its reaction's energy in this cell. A lone atom was taken from a modified site. Bonds and moves are net changes, since a like atom can drop into the hole. Only these products were tried.", "from_this_surface": [{"leaves_as": "SrF₂(g)", "its_unpaired_electrons_in_r²SCAN+rVV10": 0, "energy_eV": {"r²SCAN+rVV10": 5.18, "RPBE": 2.9, "rev-vdW-DF2": 4.53, "HSE06": 4.14}, "methods_on_the_sign": "they agree", "bonds_cut": {"Sr–O": 7, "Sr–F": 3, "Ti–F": 4}, "net_bonds_gained_by_the_rest": {"Sr–O": 1, "Ti–O": 2}, "its_ligands": "It had 1 of its 2 ligands, and took 1 from other atoms.", "atoms_tried": 6, "largest_move_of_the_rest_Å": 2.5}, {"leaves_as": "H₂O(g)", "its_unpaired_electrons_in_r²SCAN+rVV10": 0, "energy_eV": {"r²SCAN+rVV10": 1.42, "RPBE": 0.85, "rev-vdW-DF2": 1.24, "HSE06": 1.19}, "methods_on_the_sign": "they agree", "bonds_cut": {"Ti–O": 1, "O–H": 1}, "net_bonds_gained_by_the_rest": {"Sr–O": 1}, "its_ligands": "It had 1 of its 2 ligands, and took 1 from other atoms.", "atoms_tried": 9, "largest_move_of_the_rest_Å": 1.41}]}, "the_modified_layer": {"about": "All in r²SCAN+rVV10, as means over each group. For the surface's own atoms, two numbers are the values before and after the modification. Bonds are judged by distance. A back bond joins two of the starting surface's atoms, other than H and terminal groups, and counts as broken once it's 25% longer or another atom has gone into it. ICOHP (more negative for a stronger covalent bond, and not a bond energy) and the bond order ICOBI come from our DFT code's own, still provisional projection, and compare only between bonds of the same elements. Bader's charges are left out where their basins are in doubt. Löwdin's depend on the projection, and show only trends. An H on an anion can lie near enough to Sr to count as bonded to it, here and in the removals, which is only a contact.", "added_atoms": [{"atoms": "2 F, bonded to 2 Sr and 2 Ti", "height_over_those_Å": 0.65, "Bader_charge_e": -0.81, "Löwdin_charge_e": -0.62, "F–Sr": {"length_Å": 2.536, "range_Å": [2.5, 2.57], "ICOHP_eV": -0.65, "ICOBI": 0.06}, "F–Ti": {"length_Å": 2.156, "range_Å": [2.12, 2.21], "ICOHP_eV": -2.08, "ICOBI": 0.23}}, {"atoms": "1 F, bonded to 1 Ti", "height_over_those_Å": 1.76, "Bader_charge_e": -0.64, "Löwdin_charge_e": -0.42, "F–Ti": {"length_Å": 1.775, "ICOHP_eV": -6.08, "ICOBI": 0.88}}, {"atoms": "3 H, bonded to 1 O", "height_over_those_Å": 0.35, "Bader_charge_e": 0.59, "Löwdin_charge_e": 0.41, "H–O": {"length_Å": 0.966, "ICOHP_eV": -9.42, "ICOBI": 0.79}}], "lowest_and_highest_added_atom_over_the_starting_top_Å": [-0.23, 2.38], "mean_distance_to_the_nearest_like_added_atom_Å": {"F": 2.75, "H": 3.42}, "the_surface's_atoms": [{"atoms": "1 O, bonded to 1 H of the added atoms", "rise_Å": 0.41, "Bader_charge_e": [-1.25, -1.3], "change_of_Löwdin_charge_e": 0.03, "back_bonds_an_atom": {"before": 4.0, "kept": 4.0}, "kept_back_bonds": {"to": "Sr, Ti", "length_Å": [2.313, 2.616], "ICOHP_eV": [-2.65, -1.49], "ICOBI": [0.409, 0.206]}}, {"atoms": "2 lifted O, bonded to 1 H of the added atoms", "rise_Å": 1.94, "Bader_charge_e": [-1.25, -1.13], "change_of_Löwdin_charge_e": 0.18, "back_bonds_an_atom": {"before": 4.0, "kept": 1.0, "broken": 3.0}, "kept_back_bonds": {"to": "Ti", "length_Å": [1.956, 1.813], "ICOHP_eV": [-4.58, -6.34], "ICOBI": [0.728, 1.063]}}, {"atoms": "2 Sr, bonded to 1 F of the added atoms", "rise_Å": -0.05, "Bader_charge_e": [1.62, 1.63], "change_of_Löwdin_charge_e": 0.0, "back_bonds_an_atom": {"before": 8.0, "kept": 7.0, "broken": 1.0, "new": {"O": 1.5}}, "kept_back_bonds": {"to": "O", "length_Å": [2.691, 2.738], "ICOHP_eV": [-0.58, -0.54], "ICOBI": [0.065, 0.06]}}, {"atoms": "1 Sr, bonded to 2 F of the added atoms", "rise_Å": -0.01, "Bader_charge_e": [1.62, 1.64], "change_of_Löwdin_charge_e": 0.0, "back_bonds_an_atom": {"before": 8.0, "kept": 6.0, "broken": 2.0, "new": {"O": 1.0}}, "kept_back_bonds": {"to": "O", "length_Å": [2.715, 2.713], "ICOHP_eV": [-0.54, -0.56], "ICOBI": [0.061, 0.063]}}, {"atoms": "1 Ti, bonded to 1 F of the added atoms", "rise_Å": 0.28, "Bader_charge_e": [2.29, 2.34], "change_of_Löwdin_charge_e": 0.06, "back_bonds_an_atom": {"before": 5.0, "kept": 5.0}, "kept_back_bonds": {"to": "O", "length_Å": [1.929, 1.964], "ICOHP_eV": [-4.84, -4.68], "ICOBI": [0.776, 0.737]}}, {"atoms": "2 Ti, bonded to 2 F of the added atoms", "rise_Å": 0.26, "Bader_charge_e": [2.29, 2.36], "change_of_Löwdin_charge_e": 0.09, "back_bonds_an_atom": {"before": 5.0, "kept": 4.0, "broken": 1.0}, "kept_back_bonds": {"to": "O", "length_Å": [1.926, 1.934], "ICOHP_eV": [-4.86, -4.87], "ICOBI": [0.779, 0.77]}}], "broken_back_bonds_in_the_cell": 6}, "levels_eV": {"about": "The edges are the highest filled and lowest empty levels on the mesh, from the vacuum over the top face. The whole slab's are often states of its untreated back, so the upper half's take only levels with a third or more of their weight above about the starting slab's middle, and can jump by 1 eV or more as a level crosses that share. They are a thin slab's, which may be surface states, and aren't the bulk's ionisation energy or electron affinity.", "edges": {"r²SCAN+rVV10": {"before": {"whole_slab": [-5.5, -3.78], "upper_half": [-5.5, -3.78]}, "after": {"whole_slab": [-6.12, -4.46], "upper_half": [-6.82, -4.46]}}, "HSE06": {"before": {"whole_slab": [-6.16, -3.3], "upper_half": [-6.16, -3.3]}, "after": {"whole_slab": [-6.87, -4.07], "upper_half": [-7.54, -4.07]}}}, "rise_of_the_vacuum_level_over_the_held_atoms'_potential": {"r²SCAN+rVV10": 0.61, "RPBE": 0.61, "rev-vdW-DF2": 0.55, "HSE06": 0.71}}, "other_structures": {"others_that_r²SCAN+rVV10_relaxed_to_within_0.01_to_0.2_eV_a_cell": 9, "some_with_other_sites_or_bonds (which needn't be the next lowest)": [{"r²SCAN+rVV10_energy_above_this_one_eV_a_cell": 0.02, "added_atoms": "3 H bonded to 1 O; 2 F bonded to 1 Ti; 1 F bonded to 2 Sr and 2 Ti. Broken bonds of the surface's own: 3."}, {"r²SCAN+rVV10_energy_above_this_one_eV_a_cell": 0.12, "added_atoms": "3 F bonded to 1 Ti; 3 H bonded to 1 O. Broken bonds of the surface's own: 0."}, {"r²SCAN+rVV10_energy_above_this_one_eV_a_cell": 0.18, "added_atoms": "3 H bonded to 1 O; 2 F bonded to 1 Ti; 1 F bonded to 2 Sr and 2 Ti. Broken bonds of the surface's own: 4. New ones: 1."}]}, "structure": {"about": "Relaxed in r²SCAN+rVV10, in Cartesian Å, and without its 40 deepest atoms.", "cell": [[11.005, 0.0, 0.0], [0.0, 11.005, 0.0], [0.0, 0.0, 27.0]], "added": ["H 1.94 2.28 12.17", "H 1.00 4.88 12.01", "F 2.68 8.25 11.71", "H 8.86 0.56 10.54", "F 1.34 6.85 9.63", "F 1.38 4.15 9.56"], "others": ["O 2.57 2.88 11.76", "O 0.21 5.34 11.70", "O 9.50 1.21 10.20", "Ti 2.94 2.71 9.97", "Ti 10.76 5.48 9.96", "Ti 2.91 8.36 9.95", "O 6.88 1.36 9.89", "O 9.55 6.82 9.80", "O 6.83 6.86 9.80", "O 6.87 9.62 9.80", "O 9.60 9.57 9.80", "O 4.13 1.32 9.77", "O 6.88 4.11 9.74", "O 1.27 1.37 9.73", "O 4.16 9.63 9.73", "O 4.08 6.85 9.72", "O 4.12 4.10 9.71", "O 9.63 4.00 9.71", "Ti 8.14 2.83 9.69", "Ti 8.25 8.33 9.69", "Ti 5.59 0.03 9.68", "Ti 0.14 10.97 9.68", "Ti 5.49 5.61 9.67", "O 1.37 9.62 9.65", "Sr 2.72 5.49 7.94", "Sr 0.04 8.20 7.92", "Sr 2.78 0.01 7.90", "O 8.25 2.62 7.89", "Sr 0.05 2.76 7.88", "O 10.88 0.07 7.87", "O 5.58 0.05 7.86", "Sr 5.45 2.77 7.86", "O 8.23 8.25 7.86", "Sr 5.48 8.26 7.86", "Sr 8.24 5.52 7.85", "O 10.96 5.52 7.85", "O 5.53 5.55 7.84", "O 2.75 2.71 7.83", "O 2.76 8.23 7.83", "Sr 8.26 10.98 7.79", "Ti 2.75 8.19 5.98", "Ti 0.00 5.46 5.98", "Ti 2.74 2.71 5.98", "O 1.27 9.57 5.94", "O 6.79 4.06 5.94", "O 4.05 9.75 5.93", "O 9.51 4.23 5.93", "O 4.04 4.24 5.93", "O 1.27 4.04 5.91", "O 6.80 9.58 5.91", "O 9.70 7.00 5.90", "O 9.53 9.74 5.90", "O 4.23 1.48 5.90", "O 1.46 6.80 5.89", "O 1.45 1.28 5.89", "O 4.23 6.98 5.88", "Ti 0.01 10.95 5.88", "O 6.97 6.82 5.88", "Ti 5.47 5.46 5.87", "O 9.71 1.49 5.87", "Ti 8.27 2.71 5.87", "Ti 8.26 8.20 5.86", "Ti 5.49 10.97 5.86", "O 6.97 1.31 5.85"]}, "run_times": ["r²SCAN+rVV10 relaxation of the starting surface in our DFT code, with other functionals' single points (104 atoms): 1,175 s on 16 vCPUs (Intel Xeon).", "r²SCAN+rVV10 relaxations of a gas in our DFT code, with other functionals' single points, 3 runs (2 to 3 atoms): 457 to 1,851 s each on 8 vCPUs (AMD EPYC, Intel Xeon).", "relaxations with the treatment undone, on the learned potential PET-MAD-S (1.6): 51 s on 16 vCPUs (AMD EPYC 9755).", "HSE06 single points in our DFT code, from r²SCAN+rVV10's states, 2 runs (104 to 110 atoms): 51 to 106 s each on one H100.", "basin hopping on the learned potentials PET-MAD-XS and PET-MAD-S (1.6), 2 runs (110 atoms): 1,394 to 1,701 s each on 16 vCPUs (AMD EPYC, Intel Xeon).", "random changes to structures, with no calculation, 2 runs: 8 to 9 s each on 4 vCPUs (AMD EPYC).", "relaxations with a learned potential, and not DFT, 4 runs (110 atoms): 2 to 39 s each on one shared H100.", "r²SCAN+rVV10 relaxations of a coverage's candidates in our DFT code, with other functionals' single points, 2 runs (110 atoms): 1,118 to 5,294 s each on 16 vCPUs (AMD EPYC 9755, Intel Xeon 6975P-C).", "r²SCAN+rVV10 relaxations of the surfaces that products leave behind, in our DFT code, with other functionals' single points (107 atoms): 3,090 s on 16 vCPUs (Intel Xeon 6975P-C)."]}